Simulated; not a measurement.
{"formula": "LaIn3", "space_group": "Pm-3m", "property": "orbital make-up of the electronic states", "method": {"name": "r²SCAN, with Löwdin's projections of the states", "program": "our DFT code", "known_error": "In our tests on 61 crystals, our DFT code and VASP agreed within 0.05 eV on a centre and 1 point on a share nine times in ten, but another choice of orbitals often changes a share by 10 to 60% of itself, and typically moves a centre by 0.1 eV, or by 0.3 for an early metal's d and 0.7 for a metal's p."}, "notes": ["Our DFT code projects the states on free atoms' orbitals, made orthogonal by Löwdin's method, and our own script averages over energy, so counts and shares are approximate.", "A shell's centre is the mean energy of the middle 80% of its filled states, over all its element's atoms, and its marks are the means around their 10% and 90% points. Its count includes its share of the bonds, so a formally empty shell has one too.", "Energies are from the Fermi level, and states are counted down to −12 eV, or −17 for La 5d, In 5s and In 5p. A shell may have gaps between its marks, so its centre is a mean and needn't be a level. Weight in a distant band can pull a mark far out, and the centre too.", "Densities of states are of both spins, and are converged to about 5%, except beside narrow peaks and in dips. Those at the Fermi level are averaged over about 0.1 eV, so beside a steep edge they take in its tail.", "The rest of the states lies in shells that aren't named, such as most elements' outer s, or in no orbital, as between the atoms. Most metals' empty p shells aren't projected on, so their neighbours' counts and shares take in part of that weight.", "The d shell of La is wide enough to take in part of the neighbours' states, so its weight in the filled states and at the Fermi level can be too high.", "The f shell of La is empty in the free atom, so its count is mixed in from other states, and its weight in the filled states and at the Fermi level depends much on the projection.", "These states are calculated without spin–orbit coupling, which would split In 5p.", "The remaining notes are on the crystal's structure and ground state.", "A real form can lie above another if it is made at high pressure or temperature. DFT can also misrank two forms, as r²SCAN puts rutile above anatase, and hcp Co above bcc."], "caution": "The crystal's structure or ground state is in some doubt; see the notes after the results.", "structure": {"cell": {"a": 4.767}, "sites": [["La", "1a", 0, 0, 0], ["In", "3c", 0, 0.5, 0.5]], "relaxed_in": "r²SCAN", "starting_structure": "a calculated one from the Materials Project"}, "values": {"filled_shells": {"La 5d": {"electrons_per_atom": 2.5, "centre_eV": -2.02, "lower_mark_eV": -5.5, "upper_mark_eV": -0.3}, "La 4f": {"electrons_per_atom": 0.1, "centre_eV": -1.12, "lower_mark_eV": -3.9, "upper_mark_eV": -0.1}, "In 5s": {"electrons_per_atom": 1.2, "centre_eV": -5.08, "lower_mark_eV": -7.5, "upper_mark_eV": -2.2}, "In 5p": {"electrons_per_atom": 1.8, "centre_eV": -2.44, "lower_mark_eV": -6.4, "upper_mark_eV": -0.5}}, "states_at_the_fermi_level_per_eV_per_atom": 0.58, "mean_states_per_eV_per_atom_in_ranges_from_the_fermi_level": {"−1.5 to 0 eV": 0.69, "−0.3 to 0 eV": 0.59, "0 to 0.3 eV": 0.36, "0 to 1.5 eV": 0.5}, "shares_at_the_fermi_level_percent": {"In 5p": 45, "La 5d": 29, "In 5s": 16, "La 4f": 7, "the rest": 3}, "states_at_the_fermi_level_per_eV_per_atom_of_its_element": {"La 5d": 0.66, "La 4f": 0.16, "In 5s": 0.12, "In 5p": 0.35}}, "ground_state": {"method": "r²SCAN", "program": "our DFT code", "energy_above_hull_meV_per_atom": 10, "magnetic_order": "none"}, "notes_on_the_results": {"notes": ["Within 1.5 eV of the Fermi level the density of states, per eV and atom and averaged over about 0.1 eV, is highest (1.06) at −1.20 eV. It stays above half of that from −1.68 to −0.78 eV. Within 1.5 eV of the Fermi level it is lowest (0.27) at +0.25 eV.", "The remaining notes are on the crystal's structure and ground state.", "The crystal lies 10 meV per atom above another structure of this formula, one built by analogy with a form of LaAl₃, in space group P6_3/mmc."]}, "run_times": {"this_property": ["Our DFT code, r²SCAN single point with density of states (4 atoms, 8×8×8 k-mesh, 14×14×14 k-mesh for the density of states): 6 s on 4 vCPUs (AMD EPYC)."]}}